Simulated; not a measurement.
{"material": "amorphous Ti₀.₆La₀.₄O₁.₁N₀.₄₇ on GaN", "family": "amorphous insulators on GaN and silicon carbide", "design": {"channel": "GaN", "host": "Ti", "guest": "La", "share": 0.4, "nitrogen": 0.3}, "what": "one cell of amorphous Ti₀.₆La₀.₄O₁.₁N₀.₄₇", "formula": "La16Ti24N18O45", "method": "Quenched from the melt with the learned potential PET-MAD, which also gave the vibrations, and relaxed with its cell in r²SCAN (our DFT code). The gap with vibrations is from one snapshot, so its difference from the gap at rest is noisy. A gap is at Γ. It passes over one filled level for every 20 anions, and up to as many empty ones that are spread over fewer than ten atoms. The optical permittivity is from r²SCAN in VASP.", "check_against_measurements": {"summary": "Barriers for holes were compared with 18 photoemission values from three groups, mostly of simple oxides on GaN. A change of insulator within one group's values was 0.63 eV off, against 1.03 eV for predicting no change, but among the metal oxides alone it was hardly better than predicting no change. Barriers for electrons failed the same check (1.6 eV off, no better than no change), and oxynitrides, the interface's own dipole and the other properties are unchecked.", "properties": {"barrier for holes": {"bar": "missed, with an error in a change of 0.63 eV, where 0.5 was allowed and predicting no change gives 1.03", "least_change_taken_as_resolved": "0.65 eV"}}, "failed": {"barrier for electrons": "an error in a change of 1.63 eV, against a bar of 0.50 and 1.60 for predicting no change"}}, "known_limit": "Against 12 measured cases on GaN and SiC, ten of this method's conduction edges were within about 0.8 eV, as often high as low. MgO's was about 3 eV too low, and that of an oxide of Al and Ti 1.5 eV too high. So a change in the barrier for electrons between insulators was no better than predicting none.", "caveats": ["By our own rule, a cell is partly crystallised if its cations' strongest Bragg peak is over half a perfect crystal's. Glassy ones have 0.15 to 0.4 of it, and some lie between.", "The hybrid's gaps of these glasses can miss those of real films by about 2 eV either way. Silica's is 9.9 eV against a measured 8.9 (Afanas'ev and Stesmans, 2000), and MgO's barriers on GaN are 2.3 eV for holes and 0.1 for electrons, against a measured 1.2 and 2.8 (Supardan and colleagues, 2019)."], "quench_ps": 13.8, "partly_crystallised": false, "density_g_cm3": 5.005, "optical_permittivity_zz": 5.869, "gap_ev": {"r2scan": 2.513, "hse06": 3.442, "dielectric_dependent_pbe0": 3.549, "dielectric_dependent_pbe0_with_vibrations": 3.319}, "cations": {"La": {"anions_around": 7.25, "median_bond_angstrom": 2.531}, "Ti": {"anions_around": 5.167, "median_bond_angstrom": 1.948}}, "largest_force_left_ev_angstrom": 0.042, "structure_from_learned_potential": {"lattice_angstrom": [[11.29, 0.0, 0.0], [0.0, 11.29, 0.0], [0.0, 0.0, 11.29]], "sites_fractional": [["O", 0.4757, 0.9451, 0.8239], ["O", 0.3055, 0.2874, 0.7382], ["Ti", 0.1841, 0.3994, 0.7017], ["O", 0.9255, 0.4798, 0.1196], ["Ti", 0.2683, 0.1046, 0.1428], ["Ti", 0.0541, 0.0672, 0.5821], ["N", 0.2035, 0.4571, 0.0868], ["Ti", 0.4444, 0.0954, 0.3383], ["O", 0.8925, 0.7361, 0.4834], ["N", 0.163, 0.3892, 0.3321], ["La", 0.3831, 0.3344, 0.9231], ["O", 0.2487, 0.8609, 0.5035], ["Ti", 0.8086, 0.6975, 0.6312], ["O", 0.575, 0.7741, 0.0416], ["N", 0.3844, 0.4759, 0.3033], ["La", 0.5344, 0.5955, 0.1835], ["La", 0.4071, 0.8828, 0.9991], ["Ti", 0.6582, 0.2828, 0.8475], ["N", 0.7217, 0.9487, 0.5527], ["La", 0.3193, 0.8085, 0.3218], ["O", 0.3205, 0.1274, 0.4727], ["Ti", 0.2811, 0.3833, 0.2143], ["Ti", 0.8611, 0.4886, 0.7634], ["La", 0.071, 0.5942, 0.2315], ["O", 0.4334, 0.5176, 0.0059], ["O", 0.9388, 0.5886, 0.6553], ["O", 0.21, 0.6236, 0.3939], ["O", 0.7335, 0.8239, 0.3503], ["N", 0.6817, 0.6692, 0.523], ["N", 0.6442, 0.4641, 0.3714], ["Ti", 0.8195, 0.5974, 0.0572], ["N", 0.757, 0.6402, 0.2092], ["N", 0.9264, 0.1582, 0.6163], ["La", 0.0081, 0.7622, 0.8788], ["N", 0.3222, 0.2225, 0.2598], ["O", 0.2164, 0.5386, 0.6091], ["O", 0.5644, 0.1978, 0.3694], ["O", 0.1246, 0.6804, 0.03], ["O", 0.7294, 0.5823, 0.7439], ["N", 0.0564, 0.9662, 0.9765], ["Ti", 0.5662, 0.1787, 0.1176], ["Ti", 0.1309, 0.0834, 0.8815], ["La", 0.1, 0.7309, 0.5418], ["La", 0.7335, 0.8695, 0.1446], ["N", 0.5628, 0.2082, 0.9532], ["O", 0.2535, 0.9306, 0.1326], ["O", 0.4977, 0.1508, 0.6267], ["Ti", 0.9151, 0.0711, 0.0125], ["O", 0.7889, 0.997, 0.9561], ["Ti", 0.3752, 0.2492, 0.5889], ["Ti", 0.0874, 0.9292, 0.159], ["O", 0.5586, 0.3956, 0.7944], ["O", 0.8238, 0.8071, 0.7457], ["O", 0.1699, 0.7445, 0.7353], ["O", 0.4767, 0.9564, 0.4145], ["O", 0.0605, 0.1503, 0.4315], ["N", 0.1194, 0.0814, 0.231], ["O", 0.5543, 0.336, 0.176], ["Ti", 0.8924, 0.2334, 0.7542], ["La", 0.9706, 0.3706, 0.497], ["O", 0.8072, 0.3725, 0.6404], ["O", 0.5266, 0.829, 0.6167], ["O", 0.5062, 0.7291, 0.3567], ["La", 0.6712, 0.9578, 0.77], ["N", 0.988, 0.1708, 0.8834], ["O", 0.8134, 0.3482, 0.8749], ["Ti", 0.2743, 0.4707, 0.4485], ["O", 0.8715, 0.2629, 0.3553], ["La", 0.0356, 0.3757, 0.9783], ["Ti", 0.8406, 0.9032, 0.4562], ["O", 0.4378, 0.5975, 0.703], ["Ti", 0.2023, 0.2233, 0.3923], ["O", 0.8539, 0.7527, 0.0198], ["O", 0.9366, 0.2141, 0.1255], ["O", 0.9082, 0.5285, 0.3743], ["O", 0.9207, 0.9873, 0.1662], ["Ti", 0.5938, 0.8139, 0.4723], ["O", 0.3468, 0.7056, 0.8945], ["N", 0.226, 0.4933, 0.8393], ["La", 0.7737, 0.3563, 0.2062], ["N", 0.4311, 0.3803, 0.5078], ["Ti", 0.9556, 0.1283, 0.2723], ["O", 0.9944, 0.9269, 0.5468], ["O", 0.3408, 0.6906, 0.1414], ["O", 0.9276, 0.5536, 0.8987], ["O", 0.7291, 0.1663, 0.7476], ["O", 0.021, 0.3694, 0.7389], ["Ti", 0.7763, 0.6297, 0.3738], ["La", 0.7176, 0.1542, 0.514], ["Ti", 0.2723, 0.602, 0.0201], ["La", 0.5561, 0.6239, 0.8761], ["O", 0.8498, 0.0424, 0.3731], ["La", 0.3731, 0.9601, 0.6311], ["O", 0.0864, 0.8069, 0.2638], ["O", 0.1592, 0.051, 0.715], ["N", 0.2403, 0.1609, 0.9871], ["O", 0.7117, 0.1438, 0.1562], ["Ti", 0.2858, 0.6257, 0.7569], ["La", 0.5907, 0.4944, 0.5948], ["O", 0.6837, 0.528, 0.0134], ["Ti", 0.5139, 0.3689, 0.3478], ["N", 0.4537, 0.0532, 0.1721], ["N", 0.1998, 0.3202, 0.5384]]}, "structure_after_r2scan": {"lattice_angstrom": [[11.211, 0.027, 0.005], [0.027, 11.265, -0.167], [0.005, -0.167, 11.414]], "sites_fractional": [["O", 0.4791, 0.9434, 0.8263], ["O", 0.3067, 0.2896, 0.7311], ["Ti", 0.1834, 0.3988, 0.6983], ["O", 0.9265, 0.4812, 0.1149], ["Ti", 0.2707, 0.1062, 0.138], ["Ti", 0.0589, 0.07, 0.5803], ["N", 0.2049, 0.4583, 0.0875], ["Ti", 0.4479, 0.095, 0.3345], ["O", 0.8959, 0.7326, 0.4849], ["N", 0.1582, 0.3856, 0.3312], ["La", 0.3828, 0.3337, 0.918], ["O", 0.2538, 0.8607, 0.5099], ["Ti", 0.812, 0.6956, 0.6279], ["O", 0.5773, 0.7774, 0.0432], ["N", 0.3821, 0.4753, 0.3032], ["La", 0.5337, 0.5922, 0.1824], ["La", 0.4104, 0.8849, 0.0004], ["Ti", 0.6601, 0.2854, 0.8463], ["N", 0.7264, 0.9474, 0.5558], ["La", 0.3179, 0.8073, 0.3263], ["O", 0.3165, 0.1275, 0.4594], ["Ti", 0.2762, 0.3843, 0.2142], ["Ti", 0.8573, 0.4873, 0.7584], ["La", 0.0675, 0.5961, 0.2343], ["O", 0.4321, 0.517, 0.0038], ["O", 0.9372, 0.5783, 0.6463], ["O", 0.2038, 0.621, 0.3984], ["O", 0.735, 0.8174, 0.3537], ["N", 0.6813, 0.6686, 0.525], ["N", 0.6427, 0.4704, 0.3712], ["Ti", 0.8173, 0.5971, 0.0582], ["N", 0.7547, 0.6331, 0.2101], ["N", 0.9277, 0.1558, 0.6183], ["La", 0.0029, 0.7627, 0.8853], ["N", 0.3241, 0.2248, 0.2519], ["O", 0.2181, 0.5376, 0.6117], ["O", 0.5656, 0.2001, 0.3674], ["O", 0.1206, 0.6774, 0.0343], ["O", 0.7282, 0.5863, 0.7431], ["N", 0.0612, 0.9678, 0.9808], ["Ti", 0.5707, 0.1796, 0.1154], ["Ti", 0.1308, 0.082, 0.883], ["La", 0.1029, 0.7322, 0.5493], ["La", 0.7333, 0.875, 0.1514], ["N", 0.5679, 0.2128, 0.9533], ["O", 0.2579, 0.9329, 0.1395], ["O", 0.4935, 0.1518, 0.6171], ["Ti", 0.9157, 0.0729, 0.0181], ["O", 0.794, 0.9942, 0.9567], ["Ti", 0.3691, 0.251, 0.5786], ["Ti", 0.091, 0.9319, 0.1612], ["O", 0.5567, 0.3941, 0.7933], ["O", 0.8326, 0.8057, 0.7453], ["O", 0.1658, 0.7434, 0.7429], ["O", 0.4846, 0.9588, 0.4073], ["O", 0.0538, 0.1528, 0.4316], ["N", 0.1243, 0.0899, 0.2363], ["O", 0.5618, 0.338, 0.1777], ["Ti", 0.8971, 0.2286, 0.7593], ["La", 0.9674, 0.3707, 0.5006], ["O", 0.7957, 0.3712, 0.6358], ["O", 0.5279, 0.8361, 0.6135], ["O", 0.5068, 0.7285, 0.3566], ["La", 0.6763, 0.9569, 0.7722], ["N", 0.9875, 0.1709, 0.8888], ["O", 0.816, 0.3504, 0.869], ["Ti", 0.2698, 0.4672, 0.4493], ["O", 0.8614, 0.2585, 0.3621], ["La", 0.0397, 0.3864, 0.9694], ["Ti", 0.8435, 0.9009, 0.4577], ["O", 0.4358, 0.6004, 0.7077], ["Ti", 0.1975, 0.2156, 0.3761], ["O", 0.8535, 0.7539, 0.0305], ["O", 0.9349, 0.2133, 0.1347], ["O", 0.9014, 0.5196, 0.368], ["O", 0.9255, 0.9879, 0.1674], ["Ti", 0.596, 0.8144, 0.4706], ["O", 0.3428, 0.7056, 0.9004], ["N", 0.2208, 0.4915, 0.8399], ["La", 0.7801, 0.3603, 0.2115], ["N", 0.428, 0.3822, 0.5036], ["Ti", 0.9507, 0.1289, 0.279], ["O", 0.9999, 0.9291, 0.5403], ["O", 0.3407, 0.6922, 0.144], ["O", 0.9228, 0.5575, 0.8943], ["O", 0.7313, 0.1639, 0.7491], ["O", 0.0183, 0.3659, 0.7368], ["Ti", 0.7695, 0.6207, 0.3736], ["La", 0.7166, 0.1545, 0.5167], ["Ti", 0.2716, 0.6048, 0.0232], ["La", 0.5554, 0.6234, 0.8789], ["O", 0.8452, 0.0358, 0.3699], ["La", 0.3761, 0.9656, 0.6362], ["O", 0.089, 0.8106, 0.2623], ["O", 0.1611, 0.0518, 0.7163], ["N", 0.245, 0.1604, 0.9845], ["O", 0.714, 0.1343, 0.1519], ["Ti", 0.2819, 0.6245, 0.762], ["La", 0.5884, 0.4953, 0.5971], ["O", 0.6823, 0.5268, 0.0101], ["Ti", 0.5137, 0.3717, 0.3466], ["N", 0.4578, 0.0561, 0.1669], ["N", 0.197, 0.3201, 0.5348]]}, "run_times": ["r²SCAN and HSE06 on the channel's crystal in our DFT code (4 atoms): 11 s on 16 vCPUs (Intel Xeon).", "melt, quench and vibrations of the glass with PET-MAD, 6 runs (103 atoms): 1,806 to 2,824 s each on 4 vCPUs (AMD EPYC).", "r²SCAN relaxation of the glass in our DFT code, 6 runs (103 atoms): 212 to 596 s each on 16 vCPUs (AMD EPYC, Intel Xeon).", "levels of the glass in our DFT code, once with HSE06 and twice with dielectric-dependent PBE0, 6 runs (103 atoms): 296 to 743 s each on 16 vCPUs (AMD EPYC, Intel Xeon).", "melt and quench of the insulator on the channel with PET-MAD, 10 runs (286 atoms): 671 to 1,709 s each on 16 vCPUs (AMD EPYC, Intel Xeon).", "r²SCAN relaxation of the stack in our DFT code, 10 runs (376 atoms): 395 to 1,137 s each on 16 vCPUs (AMD EPYC, Intel Xeon)."]}